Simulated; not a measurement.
{"series": "Guests put into the same voids of amorphous WN, in which only the guest changes", "guest": "Zn", "host": "amorphous WN", "what": "One extra Zn atom, put in turn into each cell's roomiest void and the roomiest that lies 4.5 Å or more from that, and the lowest way that was found out of the place in which it comes to rest. That can be the site of a host atom, which it has pushed away. These are single hops, often uphill or with neighbours moving too, and not a path across the film.", "method": "Plane-wave PAW DFT in our DFT code, in neutral cells at the host's own lattice, with a Gaussian smearing of 0.1 eV and no vibrational terms. r²SCAN relaxed the atoms to about 0.025 eV/Å, and ran climbing-image elastic bands to 0.06, at the one k-point (¼, ¼, ¼) and without the program's default test that a top has only one unstable direction. Its energies are single points with a search for lower electronic states, on a shifted 2×2×2 mesh, with a smooth cutoff centred on 510 eV, and are extrapolated to no smearing. PBEsol and RPBE have the same structures, scaled to the host's volume in that functional, with no relaxation or search of their own, so a very low barrier can come out negative. They start from r²SCAN's state, or for a foreign guest from V to Ni afresh, with a moment on it.", "search": "The learned potential PET-MAD-S 1.6 let the guest fall, up to six times, to any lower state that it found within 2 Å or behind a barrier under 0.3 eV. It then pulled it in up to 16 directions until it rested in a well 2 Å or more away, and relaxed up to six of those paths. r²SCAN ran up to four of the lowest. From r²SCAN's start, another learned potential then made bands to up to 32 points around the guest, and r²SCAN ran up to three of the lowest. Where r²SCAN met a lower start, both searches proposed again from there, for up to six rounds in all. r²SCAN's lowest band from the last start that moves the guest 1.8 Å or more is given, with any that ends in a well preferred. In 1 of the voids a like guest's result pointed to a much lower path or site, so its path, or its whole structure with this guest in its place, was tried too, with more rounds from any lower start. ", "definitions": "The solution energy is the cell's with the guest, less the host's and that of an atom of the guest's element. Where the host relaxed to a lower state once the guest was taken out, that state is the reference (host_settled_by_eV). The barrier is the path's top over its start, and the top over the element is the sum of those two. Any settling of the glass along the path counts in its top and end. An element's reference is its crystal, relaxed in each functional: hexagonal close-packed Zn. A rate is (kT/h) exp(−barrier/kT), with that prefactor assumed, for a guest that is already at the start. It ignores the hop back, and so is no rate of diffusion. Neighbours lie within 0.45 Å of the sum of the two covalent radii. Charges and volumes are Bader's, and are null where the program warned of unstable basins at or beside the guest, and for Be, whose charges proved erratic. Moments are Hirshfeld's, and in a host that is otherwise no magnet a small one on the cell alone may be an artefact. atoms_near lists those within 3.6 Å of the guest, by their x, y and z from it in Å. band is at the one k-point, and gives each image's distance of the guest from its start in Å, and its energy in eV. Of the other bands, an unfinished one was usually stopped as too high, so its top is no saddle, and one to no well ends under 0.05 eV below its top. band's_warnings are the program's own codes. estimated_change_at_a_relaxed_volume_eV comes from the pressures and the bulk modulus, and isn't included in any value.", "lab_check": "This missed its check. It rests on three loose measurements of Cu's activation energy, with a mark of 25% on average. The last probably includes the energy of solution, and our mean top over the element is 58% under it. We found no value that we could use for amorphous Ta–N, Ta–Si–N, Ti–Si–N, W–N or a carbide. In 32 scored cases in metallic glasses the same barrier was on average 53% off, and too low in all. So these single hops' barriers and rates shouldn't be taken for those of long-range diffusion. No solution energy was checked.", "known_errors": "Sites differ, so in nitrides and carbides a case's mean solution energy has a standard error of about 0.24 eV (34% of its typical size), and its mean barrier one of 0.23 eV (18%). In other hosts those are 0.16 eV (26%) and 0.18 eV (16%). A missed path leaves a barrier too high, and a missed site leaves a solution energy too high and usually its barrier too low. A settling of the glass that no run exposed counts as binding, and leaves a solution energy too low. The later rounds of the search lowered the first round's top by over 0.1 eV in 161 of 791 voids. In 5% of hops the motion across the top is chiefly the host's, so the barrier of the guest's own step may differ. In 15 cases, a search twice as hard from another seed moved 90 solution energies by a mean of 0.24 eV (31% of their mean size): 22 down and 14 up by over 0.1 eV, and at worst by 2.0. It moved 88 barriers by a mean of 0.29 eV (22% of their mean size): 22 down and 24 up by over 0.1 eV, and at worst by 2.5. It moved those 15 cases' mean barriers by a mean of 0.16 eV (12% of their mean size). Going from the one k-point to the mesh moved 1309 barriers of voids and vacancies by a mean of 0.05 eV (5% of their mean size), and a 3×3×3 mesh then moved 16 voids' barriers by a mean of 0.02 eV (1% of their mean size). VASP's r²SCAN, on the same structures, differed from 23 barriers by a mean of 0.005 eV (0.5% of their mean size). The test of a top's order left 13 voids' barriers unchanged, 12 of them in metallic glasses. Three more, in trial cells of nitrides, gave no comparison, as the repeat found a lower start. No larger cell was tried.", "the_host": {"cells": "3 periodic cells with no surface, chosen from four or five for a low energy and no strong Bragg peak, though so small a cell can be partly ordered or demixed. Learned potentials quenched them from the melt (NEP89, under 1 GPa, at about 200 and 500 K/ps; PET-MAD-S 1.6 at about 300 K/ps), with springs to keep hot anions from pairing. The learned PET-MAD-S 1.6 annealed each briefly and kept whichever of 360 or more local disturbances, swaps of unlike atoms among them, lowered it, and r²SCAN relaxed it to about zero stress. Such a glass can still settle further, and a deposited film can be more porous, less pure or crystalline.", "atoms_in_a_cell": {"N": 56, "W": 56}, "in_r²SCAN_without_spin": {"density_g_cm3": 14.01, "one_cell's_rough_bulk_modulus_GPa": 280, "states_at_the_Fermi_level_per_eV_and_atom": 0.3, "mean_Bader_charges_e": {"N": -1.47, "W": 1.47}}}, "over_the_voids": {"top_over_the_element_eV": {"count": 6, "r²SCAN's_range": [1.67, 2.41], "r²SCAN's_standard_error": 0.12, "methods'_agreement_beyond_0.05_eV": {"on_each_member's_sign": {"agree": 6, "disagree": 0}, "on_each_pair's_order": {"agree": 13, "disagree": 0, "too_close_to_tell": 2}}}}, "voids": [{"cell": 1, "top_over_the_element_eV": {"r²SCAN": 2.07, "PBEsol": 1.97, "RPBE": 2.45}, "in_r²SCAN": {"start's_distance_from_the_void_Å": 1.6, "at_the_start": {"neighbours": {"N": {"count": 3, "shortest_Å": 1.91, "mean_Å": 1.94}, "W": {"count": 6, "shortest_Å": 2.76, "mean_Å": 3.08}}, "charge_e": 1.17, "volume_Å³": 10.0, "moment_μB": 0.0}, "host_atoms_displaced_over_1_Å_at_the_start": {"N": 1, "W": 2}, "rise_in_the_cell's_pressure_on_insertion_GPa": 1.57, "estimated_change_at_a_relaxed_volume_eV": {"solution_energy": -0.03, "barrier": 0.01}, "at_the_top": {"neighbours": {"N": {"count": 3, "shortest_Å": 1.92, "mean_Å": 1.96}, "W": {"count": 5, "shortest_Å": 2.77, "mean_Å": 3.07}}, "charge_e": 1.17, "volume_Å³": 10.4, "moment_μB": 0.0}, "moving_most_across_the_top": "the guest", "at_the_end": {"neighbours": {"N": {"count": 1, "shortest_Å": 1.94, "mean_Å": 1.94}, "W": {"count": 7, "shortest_Å": 2.5, "mean_Å": 2.77}}, "charge_e": 0.24, "volume_Å³": 12.6, "moment_μB": 0.0}, "jump_Å": 2.88, "neighbours_left_behind": 6, "other_atoms_that_moved_over_1_Å": ["W 1.4"], "band": [[0.0, 0.0], [0.2, 0.73], [0.9, 0.49], [0.7, 0.5], [0.2, 0.7], [0.2, 1.41], [1.2, 0.98], [1.7, 0.77], [2.5, 1.3], [2.9, 1.17]], "band's_warnings": ["neb_end_point"], "other_bands'_tops_eV": ["2.29", "3.40"], "moved_with_spin": false, "rise_in_the_cell's_pressure_from_start_to_top_GPa": -0.25}}, {"cell": 1, "top_over_the_element_eV": {"r²SCAN": 2.41, "PBEsol": 2.16, "RPBE": 2.56}, "host_settled_by_eV": {"r²SCAN": 0.11}, "in_r²SCAN": {"start's_distance_from_the_void_Å": 0.3, "at_the_start": {"neighbours": {"N": {"count": 2, "shortest_Å": 1.96, "mean_Å": 2.02}, "W": {"count": 9, "shortest_Å": 2.67, "mean_Å": 2.91}}, "charge_e": 0.58, "volume_Å³": 10.7, "moment_μB": 0.0}, "host_atoms_displaced_over_1_Å_at_the_start": {"N": 1}, "rise_in_the_cell's_pressure_on_insertion_GPa": 1.2, "estimated_change_at_a_relaxed_volume_eV": {"solution_energy": -0.03, "barrier": 0.0}, "at_the_top": {"neighbours": {"N": {"count": 2, "shortest_Å": 1.94, "mean_Å": 2.01}, "W": {"count": 8, "shortest_Å": 2.59, "mean_Å": 2.88}}, "charge_e": 0.62, "volume_Å³": 10.8, "moment_μB": 0.0, "cell's_moment_μB": 0.3}, "moving_most_across_the_top": "W, 4.0 Å from the guest", "at_the_end": {"neighbours": {"N": {"count": 3, "shortest_Å": 1.95, "mean_Å": 2.08}, "W": {"count": 4, "shortest_Å": 2.58, "mean_Å": 2.97}}, "charge_e": 0.95, "volume_Å³": 11.5, "moment_μB": 0.0}, "jump_Å": 2.58, "neighbours_left_behind": 8, "other_atoms_that_moved_over_1_Å": ["W 1.9"], "band": [[0.0, 0.0], [0.1, 0.05], [0.2, 0.51], [0.2, 0.88], [0.1, 1.12], [0.4, 1.06], [1.4, 0.62], [2.6, 0.22]], "other_bands'_tops_eV": ["1.20", "1.28", "1.28", "1.49 (unfinished)", "1.59 (unfinished)"], "moved_with_spin": false, "rise_in_the_cell's_pressure_from_start_to_top_GPa": 0.08}}, {"cell": 2, "doubts": ["Some of these results are doubtful; see the notes after them."], "top_over_the_element_eV": {"r²SCAN": 1.67, "PBEsol": 1.43, "RPBE": 1.86}, "host_settled_by_eV": {"r²SCAN": 1.19}, "in_r²SCAN": {"start's_distance_from_the_void_Å": 0.6, "at_the_start": {"neighbours": {"N": {"count": 5, "shortest_Å": 1.95, "mean_Å": 2.16}, "W": {"count": 6, "shortest_Å": 2.81, "mean_Å": 2.94}}, "volume_Å³": 9.1, "moment_μB": 0.0}, "host_atoms_displaced_over_1_Å_at_the_start": {"W": 1}, "rise_in_the_cell's_pressure_on_insertion_GPa": 0.51, "estimated_change_at_a_relaxed_volume_eV": {"solution_energy": 0.0, "barrier": -0.02}, "at_the_top": {"neighbours": {"N": {"count": 3, "shortest_Å": 1.91, "mean_Å": 1.96}, "W": {"count": 5, "shortest_Å": 2.72, "mean_Å": 3.03}}, "charge_e": 1.09, "volume_Å³": 11.1, "moment_μB": 0.0}, "moving_most_across_the_top": "the guest", "at_the_end": {"neighbours": {"N": {"count": 3, "shortest_Å": 1.98, "mean_Å": 2.19}, "W": {"count": 5, "shortest_Å": 2.57, "mean_Å": 2.92}}, "charge_e": 0.72, "volume_Å³": 12.9, "moment_μB": 0.0}, "jump_Å": 1.8, "neighbours_left_behind": 7, "other_atoms_that_moved_over_1_Å": ["N 1.3"], "band": [[0.0, 0.0], [0.5, 0.37], [0.9, 0.88], [1.4, 0.93], [1.6, 0.87], [1.6, 0.77], [1.7, 0.65], [1.8, 0.53], [1.8, 0.33]], "other_bands'_tops_eV": ["2.52", "1.84 (to no well)", "2.25 (to no well)", "3.00 (unfinished)"], "proposed_paths_that_gave_no_band": 1, "moved_with_spin": false, "rise_in_the_cell's_pressure_from_start_to_top_GPa": 0.74}, "notes_on_the_results": {"doubts": ["The host settled by 1.2 eV around this guest, so its cell is no longer quite the one that other guests met."]}}, {"cell": 2, "doubts": ["Some of these results are doubtful; see the notes after them."], "host_settled_by_eV": {"r²SCAN": 0.57}, "in_r²SCAN": {"start's_distance_from_the_void_Å": 0.9, "at_the_start": {"neighbours": {"N": {"count": 3, "shortest_Å": 2.11, "mean_Å": 2.15}, "W": {"count": 8, "shortest_Å": 2.73, "mean_Å": 2.96}}, "charge_e": 0.63, "volume_Å³": 11.7, "moment_μB": 0.0}, "host_atoms_displaced_over_1_Å_at_the_start": {}, "rise_in_the_cell's_pressure_on_insertion_GPa": -0.24, "estimated_change_at_a_relaxed_volume_eV": {"solution_energy": 0.0, "barrier": -0.05}, "at_the_top": {"neighbours": {"N": {"count": 5, "shortest_Å": 1.95, "mean_Å": 2.15}, "W": {"count": 4, "shortest_Å": 2.47, "mean_Å": 2.63}}, "charge_e": 0.99, "volume_Å³": 9.7, "moment_μB": 0.0}, "moving_most_across_the_top": "the guest", "at_the_end": {"neighbours": {"N": {"count": 3, "shortest_Å": 1.95, "mean_Å": 2.07}, "W": {"count": 8, "shortest_Å": 2.68, "mean_Å": 2.96}}, "charge_e": 0.83, "volume_Å³": 10.2, "moment_μB": 0.0}, "jump_Å": 4.04, "neighbours_left_behind": 9, "other_atoms_that_moved_over_1_Å": [], "band": [[0.0, 0.0], [0.1, 0.15], [0.7, 0.34], [1.5, 0.86], [2.2, 1.48], [2.8, 1.14], [3.3, 0.52], [3.9, -0.21], [4.0, -0.3]], "other_bands'_tops_eV": ["1.48", "1.93", "1.87 (unfinished)", "2.31 (unfinished)"], "moved_with_spin": false, "rise_in_the_cell's_pressure_from_start_to_top_GPa": 1.65}, "notes_on_the_results": {"doubts": ["The host settled by 0.6 eV around this guest, so its cell is no longer quite the one that other guests met."]}}, {"cell": 3, "doubts": ["Some of these results are doubtful; see the notes after them."], "top_over_the_element_eV": {"PBEsol": 1.5, "RPBE": 2.01}, "in_r²SCAN": {"start's_distance_from_the_void_Å": 1.6, "at_the_start": {"neighbours": {"N": {"count": 3, "shortest_Å": 2.0, "mean_Å": 2.05}, "W": {"count": 6, "shortest_Å": 2.65, "mean_Å": 2.84}}, "charge_e": 0.83, "volume_Å³": 10.7, "moment_μB": 0.0}, "host_atoms_displaced_over_1_Å_at_the_start": {}, "rise_in_the_cell's_pressure_on_insertion_GPa": 1.25, "estimated_change_at_a_relaxed_volume_eV": {"solution_energy": -0.02, "barrier": 0.02}, "at_the_top": {"neighbours": {"N": {"count": 3, "shortest_Å": 1.94, "mean_Å": 2.04}, "W": {"count": 6, "shortest_Å": 2.69, "mean_Å": 2.93}}, "charge_e": 0.96, "volume_Å³": 10.0, "moment_μB": 0.0}, "moving_most_across_the_top": "W, 3.4 Å from the guest", "at_the_end": {"neighbours": {"N": {"count": 2, "shortest_Å": 1.91, "mean_Å": 1.95}, "W": {"count": 5, "shortest_Å": 2.55, "mean_Å": 2.71}}, "charge_e": 0.57, "volume_Å³": 11.3, "moment_μB": 0.0}, "jump_Å": 2.51, "neighbours_left_behind": 6, "other_atoms_that_moved_over_1_Å": ["W 2.0", "N 1.1"], "band": [[0.0, 0.0], [0.4, 0.04], [0.5, 0.21], [0.7], [0.5, 0.94], [0.4, 0.79], [0.3, -0.23], [0.8, 0.17], [2.0, 0.13], [2.4, 0.14], [2.5, 0.31]], "band's_warnings": ["neb_end_point"], "other_bands'_tops_eV": ["1.56", "2.58 (unfinished)", "3.71 (unfinished)"], "moved_with_spin": false, "rise_in_the_cell's_pressure_from_start_to_top_GPa": -0.56}, "notes_on_the_results": {"doubts": ["The motion across the top is chiefly that of other atoms, so the barrier of the hopping atom's own step may differ."]}}, {"cell": 3, "in_r²SCAN": {"start's_distance_from_the_void_Å": 2.2, "at_the_start": {"neighbours": {"N": {"count": 3, "shortest_Å": 1.94, "mean_Å": 2.02}, "W": {"count": 7, "shortest_Å": 2.55, "mean_Å": 2.83}}, "charge_e": 0.6, "volume_Å³": 10.7, "moment_μB": 0.0, "atoms_near": "N -0.97 -1.65 -0.30; N 0.81 0.39 -1.84; N 1.90 -0.35 0.79; W -2.21 -0.75 1.04; W -0.04 2.30 -1.27; N 1.26 2.38 0.35; W 2.43 0.92 -0.79; W 0.83 -1.15 2.36; W -0.16 2.26 1.72; W -2.34 2.02 0.24; N -1.17 -1.64 2.48; N 0.21 0.92 3.10; W -1.70 -1.73 -2.16; N 0.91 -2.96 1.41; W -0.14 -3.50 -0.20; N -2.12 2.27 -1.73"}, "host_atoms_displaced_over_1_Å_at_the_start": {}, "rise_in_the_cell's_pressure_on_insertion_GPa": 2.07, "estimated_change_at_a_relaxed_volume_eV": {"solution_energy": -0.07, "barrier": -0.02}, "at_the_top": {"neighbours": {"N": {"count": 3, "shortest_Å": 1.84, "mean_Å": 1.91}, "W": {"count": 8, "shortest_Å": 2.58, "mean_Å": 2.99}}, "charge_e": 0.99, "volume_Å³": 10.0, "moment_μB": 0.0}, "moving_most_across_the_top": "the guest", "at_the_end": {"neighbours": {"N": {"count": 4, "shortest_Å": 1.97, "mean_Å": 2.07}, "W": {"count": 6, "shortest_Å": 2.6, "mean_Å": 2.85}}, "charge_e": 0.97, "volume_Å³": 8.9, "moment_μB": 0.0}, "jump_Å": 2.01, "neighbours_left_behind": 4, "other_atoms_that_moved_over_1_Å": [], "band": [[0.0, 0.0], [0.3, 0.13], [0.8, 0.5], [1.2, 0.66], [1.4, 0.63], [1.8, 0.41], [2.0, 0.35]], "other_bands'_tops_eV": ["0.66", "1.79 (unfinished)", "2.33 (unfinished)"], "moved_with_spin": false, "rise_in_the_cell's_pressure_from_start_to_top_GPa": 0.28}}], "run_times": ["a search for paths on the learned potential PET-MAD-S 1.6 (113 atoms): 4,491 s on 16 vCPUs (AMD EPYC).", "r²SCAN relaxations and elastic bands in our DFT code, for a guest in a void, 21 runs (113 atoms): 30 to 113 s each on one H200.", "searches for saddles and their ends with a learned potential, and not DFT, 12 runs (113 atoms): 50 to 150 s each on one shared H100.", "a search for paths on the learned potential PET-MAD-S 1.6, 5 runs (113 atoms): 1,099 to 2,590 s each on 4 vCPUs (AMD EPYC, Intel Xeon).", "r²SCAN relaxations and elastic bands in our DFT code, for a guest in a void, 3 runs (113 atoms): 20 to 135 s each on one H100.", "searches for lower electronic states, and single points in r²SCAN, PBEsol and RPBE, in our DFT code, 3 runs (112 to 113 atoms): 30 to 82 s each on one H100.", "searches for lower electronic states, and single points in r²SCAN, PBEsol and RPBE, in our DFT code, 9 runs (112 to 113 atoms): 27 to 97 s each on one H200.", "r²SCAN relaxation of an element's crystal in our DFT code (2 atoms): 9 s on 8 vCPUs (AMD EPYC).", "PBEsol relaxation of an element's crystal in our DFT code (2 atoms): 6 s on 8 vCPUs (AMD EPYC).", "RPBE relaxation of an element's crystal in our DFT code (2 atoms): 7 s on 8 vCPUs (AMD EPYC)."]}